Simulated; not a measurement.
{"film": "silicon-rich hydrogenated amorphous silicon nitride (SiN:H) with 13% H", "gas": "O₂", "method": "Plane-wave PAW DFT in VASP 6.6.1, at Γ, in fixed periodic cells with one neutral molecule or atom of the gas. The learned potential PET-MAD-S 1.6, with D3, proposed the sites and paths, and chose the optimiser's steps. It knows no spin, so it was shown N₂ in place of O₂. The search can therefore miss places where O₂ takes an electron from the film or reacts with it. Any structure here was then relaxed on r²SCAN+rVV10's own forces, with a cutoff of 400 eV and VASP's standard PAW datasets for most non-metals. Those settings also gave the vibrations, and leave multiple bonds such as N₂'s about 1% too long. Energies are single points at those structures, with more accurate datasets and a cutoff of 600 eV, in r²SCAN+rVV10, rev-vdW-DF2, PBE0-D3(BJ) and r²SCAN. The last lacks long-range dispersion, and any of them may prefer another site or path than the first's. O₂ is held in its triplet. Energies have no zero-point or thermal term, unless they say so.", "cells": "The film is modelled by 5 periodic cells, with no surface, which were chosen from 12 for a low energy and a wide gap. Each was built from chosen groups, with no dangling bond, by Wooten, Winer and Weaire's bond switching on our own rough springs, at a chosen 2.6 g/cm³, so its chemistry is assumed, and a deposited film has more defects. The learned potential PET-MAD-S 1.6 then relaxed each, with or without a brief anneal, and kept whichever of 50 or more local disturbances lowered it, and r²SCAN+rVV10 relaxed it to zero stress. This case tried 5 of them, with their atoms relaxed again in VASP.", "check_against_measurements": "This case has no verdict of its own. r²SCAN+rVV10's medians, with zero-point energy, were compared with measurements by marks that were set beforehand. For He, Ne, H₂, O₂, Ar and N₂ in plain, melt-quenched amorphous SiO₂ they're 0.07 eV from silica glass's heats of solution on average, and five bind too strongly. That passes the mark of 0.1 eV, but is 64% of their mean size, so it shows little more than that they're small. SiO₂ of ordinary density that was built by bond switching does the same.", "known_errors": "These are in r²SCAN+rVV10, with percentages of the values' mean size. A case's cells scatter by 0.12 eV (33%) on average, as a standard deviation, so a median of five is itself rough. In cells of 22 films, nearly all of light elements, eight k-points, relaxing at the final settings, or single points in a second code (our DFT code) each moved the value by at most 0.006 eV (under 2%) on average, as did eight copies of the cell with one molecule, in the learned potential. A harder search from another seed found a site more than 0.05 eV lower in 1 of 30 cells, by 0.38 eV (57% of that one).", "film_alone": {"atoms_in_a_cell": {"Si": 52, "N": 56, "H": 16}, "density_g_per_cm3": 2.62, "median_gap_at_Γ_eV": {"r²SCAN+rVV10": 2.65, "rev-vdW-DF2": 2.35, "PBE0-D3(BJ)": 4.08, "r²SCAN": 2.67}}, "definitions": "A cell's energy of solution is that of moving one molecule or atom from the vacuum to the lowest site found in that cell, and is negative where it binds. The gas has to stay whole, with no new covalent bond, though it may bind to a metal's ion, and H₂O, NH₃, HF and H₂ to any cation. The potential relaxed it from dozens of starts in each cell, and r²SCAN+rVV10 from the lowest few of those. A real film also has rare sites that cells so small lack, which could hold the first of a gas more tightly. The gas's vibrations are harmonic, with the film held. One whose force constant is negative or under 0.05 eV/Å² is listed as soft, and is raised to that wherever it's used. The film's strain energy is that of its atoms as they stand, with the gas taken away, minus the relaxed film's. Two of the film's atoms count as bonded up to 0.33 Å beyond their covalent radii's sum, but not a metal to a metal, Si or Ge, nor two cations that only share an edge. A bond is listed as broken or made only if their distance also changes by more than 0.5 Å.", "cells_with_a_value": 5, "free_gas_in_r²SCAN+rVV10": {"bonds_Å": [1.224], "wavenumbers_per_cm": [1640]}, "median_energy_of_solution_eV": {"r²SCAN+rVV10": -0.19, "rev-vdW-DF2": -0.12, "PBE0-D3(BJ)": -0.04, "r²SCAN": 0.11}, "methods_with_dispersion_agree": {"on_the_sign": true, "spread_eV": 0.15, "as_a_percent_of_r²SCAN+rVV10's": 79}, "r²SCAN+rVV10's_median_with_the_gas's_zero-point_energy_eV": -0.16, "by_cell": {"cell 1": {"energy_above_the_free_gas_eV": {"r²SCAN+rVV10": -0.29, "rev-vdW-DF2": -0.23, "PBE0-D3(BJ)": -0.17, "r²SCAN": -0.01}, "r²SCAN+rVV10": {"zero-point_energy_above_the_free_gas's_eV": 0.03, "gas's_wavenumbers_per_cm": [50, 80, 90, 100, 140, 1590], "gas's_bonds_Å": [1.228], "nearest_contacts_Å": "O···H 2.53, O···H 2.59, O···H 2.61, O···H 2.71, O···H 2.79, O···N 2.95", "gas's_Bader_charge": -0.07, "gas's_share_of_its_free_spin": 0.98, "from_its_centre_to_the_untouched_film's_nearest_atom_Å": 2.57, "film's_largest_move_Å": "H 0.06", "film's_strain_energy_eV": 0.01, "film's_bonds_changed": "none", "gas's_atoms_from_its_centre_Å": "O -0.21 0.18 0.55; O 0.21 -0.18 -0.55", "film's_atoms_within_4_Å_of_that_centre": "H -1.17 1.60 -1.72; H 1.48 1.59 -1.97; H -1.96 -1.63 1.55; N 0.53 -3.04 0.09; H -1.89 0.69 2.45; H -1.03 0.25 -3.01; N 1.83 2.58 0.45; N -2.04 -2.54 -0.80; Si -1.38 -2.10 -2.39; Si 1.29 -2.79 1.66; N 3.47 0.16 -0.51; Si 1.66 2.85 -1.24; N 2.69 -1.81 1.41; Si 3.17 1.46 0.71; N 0.27 -2.08 2.89; N -1.47 -0.61 -3.32; N 2.83 0.78 2.24; N 0.29 -2.64 -2.65; N 0.44 0.62 3.74; Si 1.34 -3.31 -1.40; Si -1.08 -3.69 0.04; Si -1.37 -2.53 2.56; Si -1.29 3.04 -1.98; Si 3.53 -1.63 -0.10"}}, "cell 2": {"energy_above_the_free_gas_eV": {"r²SCAN+rVV10": -0.09, "rev-vdW-DF2": -0.03, "PBE0-D3(BJ)": 0.06, "r²SCAN": 0.21}, "r²SCAN+rVV10": {"zero-point_energy_above_the_free_gas's_eV": 0.04, "gas's_wavenumbers_per_cm": [80, 120, 140, 150, 180, 1540], "gas's_bonds_Å": [1.231], "nearest_contacts_Å": "O···H 2.08, O···H 2.23, O···H 2.32, O···H 2.40, O···H 2.64, O···N 2.78", "gas's_Bader_charge": -0.11, "gas's_share_of_its_free_spin": 0.95, "from_its_centre_to_the_untouched_film's_nearest_atom_Å": 2.16, "film's_largest_move_Å": "H 0.12", "film's_strain_energy_eV": 0.03, "film's_bonds_changed": "none", "gas's_atoms_from_its_centre_Å": "O -0.44 0.42 0.10; O 0.44 -0.42 -0.10", "film's_atoms_within_4_Å_of_that_centre": "H -0.18 0.64 2.15; H -0.27 1.97 -1.50; H -0.87 -1.99 1.57; H 2.66 -0.11 -0.71; N -1.47 -1.64 -1.71; H 1.52 -1.92 1.42; N 0.57 0.83 2.82; H 2.10 2.08 0.48; N 0.40 2.73 -1.50; N 1.48 2.72 0.97; Si -3.28 0.91 0.08; Si -3.07 -1.11 -1.23; Si -1.10 -0.90 -3.22; N -3.02 0.55 1.77; N 0.60 -0.80 -3.45; N -2.60 2.47 -0.39; Si -1.72 -3.07 1.03; Si 0.48 3.65 -0.07; N -1.77 0.67 -3.22; Si 1.21 2.42 2.61; Si 3.18 -0.44 -2.05; Si -1.18 -3.34 -1.76; H 1.71 -3.59 -0.25"}}, "cell 3": {"energy_above_the_free_gas_eV": {"r²SCAN+rVV10": -0.25, "rev-vdW-DF2": -0.24, "PBE0-D3(BJ)": -0.14, "r²SCAN": 0.0}, "r²SCAN+rVV10": {"zero-point_energy_above_the_free_gas's_eV": 0.02, "gas's_wavenumbers_per_cm": [50, 60, 80, 120, 150, 1570], "gas's_bonds_Å": [1.229], "nearest_contacts_Å": "O···H 2.46, O···H 2.50, O···H 2.59, O···H 2.83, O···H 2.91, O···N 3.01", "gas's_Bader_charge": -0.08, "gas's_share_of_its_free_spin": 0.97, "from_its_centre_to_the_untouched_film's_nearest_atom_Å": 2.36, "film's_largest_move_Å": "H 0.14", "film's_strain_energy_eV": 0.02, "film's_bonds_changed": "none", "gas's_atoms_from_its_centre_Å": "O 0.47 0.33 0.23; O -0.47 -0.33 -0.23", "film's_atoms_within_4_Å_of_that_centre": "H 0.14 -1.82 1.69; H -0.83 0.89 -2.33; H -1.29 2.54 0.44; H -3.05 -0.33 -0.09; H 0.62 -2.17 -2.20; N 0.52 2.86 -1.39; Si -0.04 3.31 0.21; Si 1.41 -1.99 2.45; N 3.47 -0.19 0.50; Si -0.52 2.30 -2.70; N 0.95 3.19 1.64; N 3.19 0.41 -2.16; Si 1.88 0.33 3.43; Si 1.76 -3.04 -1.85"}}, "cell 4": {"energy_above_the_free_gas_eV": {"r²SCAN+rVV10": 0.05, "rev-vdW-DF2": 0.14, "PBE0-D3(BJ)": 0.15, "r²SCAN": 0.33}, "r²SCAN+rVV10": {"zero-point_energy_above_the_free_gas's_eV": 0.04, "gas's_wavenumbers_per_cm": [70, 100, 120, 160, 200, 1570], "gas's_bonds_Å": [1.228], "nearest_contacts_Å": "O···H 2.13, O···H 2.32, O···H 2.43, O···H 2.48, O···N 2.88, O···H 2.94", "gas's_Bader_charge": -0.08, "gas's_share_of_its_free_spin": 0.97, "from_its_centre_to_the_untouched_film's_nearest_atom_Å": 2.04, "film's_largest_move_Å": "H 0.48", "film's_strain_energy_eV": 0.09, "film's_bonds_changed": "none", "gas's_atoms_from_its_centre_Å": "O 0.27 -0.26 0.49; O -0.26 0.26 -0.49", "film's_atoms_within_4_Å_of_that_centre": "H 1.20 -0.77 -1.65; H 1.08 1.75 1.30; H -2.37 0.08 0.81; H -0.78 -2.40 0.01; N -1.37 2.43 1.05; Si -2.32 1.14 1.85; H -3.13 0.92 -0.56; Si 1.84 2.86 0.71; Si 2.03 -1.86 -2.12; N 0.05 -0.86 3.40; Si -1.97 2.93 -0.53; N -0.74 3.24 -1.66; N -3.09 1.75 -1.16; Si -1.86 -3.18 -0.63; N -2.32 -0.15 -3.08; N -0.07 1.45 -3.59; H 0.84 1.64 3.44; N 1.86 -2.61 2.33; Si -1.55 -0.23 3.64"}}, "cell 5": {"energy_above_the_free_gas_eV": {"r²SCAN+rVV10": -0.19, "rev-vdW-DF2": -0.12, "PBE0-D3(BJ)": -0.04, "r²SCAN": 0.11}, "r²SCAN+rVV10": {"zero-point_energy_above_the_free_gas's_eV": 0.03, "gas's_wavenumbers_per_cm": [60, 90, 110, 140, 160, 1580], "gas's_bonds_Å": [1.229], "nearest_contacts_Å": "O···H 2.47, O···H 2.52, O···H 2.62, O···H 2.73, O···H 2.85, O···N 2.85", "gas's_Bader_charge": -0.09, "gas's_share_of_its_free_spin": 0.97, "from_its_centre_to_the_untouched_film's_nearest_atom_Å": 2.46, "film's_largest_move_Å": "H 0.12", "film's_strain_energy_eV": 0.02, "film's_bonds_changed": "none", "gas's_atoms_from_its_centre_Å": "O -0.44 0.25 0.35; O 0.44 -0.25 -0.35", "film's_atoms_within_4_Å_of_that_centre": "H -0.29 -1.61 1.97; H -1.51 -0.24 -2.27; N 1.34 2.49 -1.03; H 0.71 -2.03 -2.12; H 1.84 -2.13 1.27; Si -1.15 -2.66 1.37; H 2.69 -1.26 -1.24; N 1.43 2.22 1.92; N -0.11 -3.30 0.05; Si 0.96 3.17 0.51; N -1.45 2.81 -1.25; N 3.27 0.94 0.13; N -2.51 2.10 1.01; Si 0.04 2.81 -2.10; Si -3.12 -1.60 0.20; Si -2.55 -1.28 -2.08; Si -0.20 -3.11 -1.70; Si -1.43 3.29 0.39; H -1.02 0.73 3.47; Si 2.93 1.36 1.86; N 0.13 1.69 -3.36; Si 2.95 1.93 -1.40; Si 3.79 -0.59 -0.51; Si 1.48 -3.48 0.83; H -1.93 -1.42 3.13"}}}, "run_times": ["r²SCAN+rVV10 relaxation and vibrations of the free gas, in VASP (2 atoms): 442 s on 16 vCPUs (AMD EPYC).", "single points in r²SCAN+rVV10, then rev-vdW-DF2, then r²SCAN, then PBE0-D3(BJ), in VASP, 11 runs (2 to 126 atoms): 340 to 4,693 s each on 16 vCPUs (AMD EPYC, Intel Xeon).", "r²SCAN+rVV10 relaxation of the film alone, in VASP, 5 runs (124 atoms): 188 to 286 s each on 16 vCPUs (AMD EPYC, Intel Xeon).", "the search for sites and paths with the learned potential PET-MAD-S 1.6, 5 runs (126 atoms): 1,623 to 3,030 s each on 16 vCPUs (AMD EPYC).", "r²SCAN+rVV10 relaxation of the gas at a site, in VASP, 12 runs (126 atoms): 381 to 1,512 s each on 16 vCPUs (AMD EPYC, Intel Xeon).", "single points in r²SCAN+rVV10, in VASP, 5 runs (124 atoms): 179 to 296 s each on 16 vCPUs (AMD EPYC, Intel Xeon).", "r²SCAN+rVV10 vibrations of the gas in the held film, in VASP, 5 runs (126 atoms): 1,206 to 2,054 s each on 16 vCPUs (AMD EPYC, Intel Xeon).", "r²SCAN+rVV10 search for the saddle at a top, in VASP, 4 runs (126 atoms): 741 to 3,640 s each on 16 vCPUs (AMD EPYC, Intel Xeon)."]}